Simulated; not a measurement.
{"formula": "Ba2AgAu2", "space_group": "P4/mbm", "property": "Mössbauer parameters", "of": {"nucleus": "197Au"}, "method": {"name": "r²SCAN", "program": "dft", "known_error": "Those of linear gold(I) were 11 to 38% too small, and those of square-planar gold(III) up to 1.9 mm/s off, most of all where the measured one is near zero."}, "notes": ["Spin–orbit coupling is left out, which can move the gradients at and beside Au. In our tests it moved some heavy elements' by next to nothing, and Bi's in Bi₂Se₃ by over half.", "The line was fitted to shifts from −1.47 to +2.45 mm/s, so one outside that range may be further off."], "values": {"sites": {"Au": {"isomer_shift_mm_per_s": null, "quadrupole_splitting_mm_per_s": 1.68, "Vzz_1e21_V_per_m2": 15.8, "asymmetry": 0.07, "Vzz_axis": "along c"}}}, "structure": {"cell": {"a": 8.4, "c": 4.406}, "sites": [["Ba", "4g", 0.1774, 0.6774, 0], ["Ag", "2b", 0, 0, 0.5], ["Au", "4h", 0.3774, 0.8774, 0.5]], "relaxed_in": "r²SCAN", "starting_structure": "a calculated one from the Alexandria database"}, "ground_state": {"method": "r²SCAN", "program": "dft", "energy_above_hull_meV_per_atom": 57, "magnetic_order": "none"}, "notes_on_the_results": {"notes": ["The parameters are for atoms at rest. Velocities are for the γ ray of 77.3 keV. The splitting has the sign of eQVzz, for the ground level's tabulated quadrupole moment Q of +547 mb (Stone, IAEA, INDC(NDS)-0833, 2021).", "At Au the isomer shift comes out as +7.51 mm/s.", "By Löwdin's projections in the DFT code, Au's d orbitals hold 9.72 electrons, and dxy + dx²−y² − (dxz + dyz)/2 − dz² is +0.02, with z along the axis of Vzz. These counts move charge from anions to cations, so they compare only between sites with like neighbours, and to about 0.03 electron. A positive imbalance makes Vzz more positive, but uneven p orbitals, which aren't counted, often outweigh it.", "The isomer shift is against a source in Pt, from the density at the nucleus by a straight line that is fitted to the measured shifts of 12 sites. It misses those by nearly a fifth of their range, so the shift isn't given as a value.", "The remaining notes are on the crystal's structure and ground state.", "Another structure of this formula, one from Alexandria in space group C2/m, lies 43 meV per atom below the crystal."]}, "run_times": {"this_property": ["r²SCAN single point with electric field gradients (10 atoms, 1,274 k-points): 2.6 min on 4 vCPUs (Intel Xeon).", "r²SCAN single point with electric field gradients on a coarser k-mesh as a check (10 atoms, 648 k-points): 63 s on 4 vCPUs (Intel Xeon).", "r²SCAN single point (10 atoms, 300 k-points): 66 s on 4 vCPUs (Intel Xeon).", "Together these used 19 vCPU-minutes."]}}